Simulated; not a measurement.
{"reaction": "[Au(SO₄)(H₂O)]⁻ + SO₄²⁻ ⇌ [Au(SO₄)₂]³⁻ + H₂O", "what": "Binding of SO₄²⁻, to give Au(I) with 2 × sulfate, at a net charge of −3", "ligand": {"name": "sulfate", "as_a_neutral_molecule": "H₂SO₄", "SMILES_without_its_movable_protons,_and_with_its_donors_numbered": "[O-:1]S([O-:2])(=[O:3])=[O:4]"}, "about": "An equilibrium in water at 25 °C and infinite dilution, of the sort that decides what wet etches, cleans and polishes dissolve and keep in solution. A complex here has one central atom, and is given in its lowest form found, with whatever number of bound waters that has. Ions and ligands are crossed to fill series, so many of these species would really precipitate, polymerise or react further, or form too slowly to be seen, and none of that is considered.", "series": ["Binding of SO₄²⁻, to give M(I) with 2 × sulfate, at a net charge of −3", "Binding of L, with a charge of −2, to give Au(I) with 2 × L, at a net charge of −3", "Binding of SO₄²⁻, to give Au(I) with n × sulfate, at a net charge of +1 − 2n"], "method": {"solvent": "There are two models of the water, both inside a continuum. The fuller one gives each solute 12 explicit outer waters, beyond any that are bound to its centre. The other has no outer waters. The continuum has no hydrogen bonds, and hydrates small or highly charged ions too weakly, so without outer waters a reaction that neutralises charge is often too favourable by many powers of ten.", "structures": "The learned potential OrbMol-v2, with a cheap continuum and corrections from DFT, searched the number of bound waters, the donors, the protons' places, the shape and the conformation. The lowest forms were then relaxed in B3LYP-D4 by PySCF, in C-PCM water with SMD's radii, with def2-SVP on H to F, def2-TZVP on heavier atoms (less the main groups' f functions), and diffuse functions on N, chalcogens and halogens. They were ranked by their free energy in ωB97M-V, the main method, less 8 kJ/mol for each bound water, which is our estimate of its gain from outer waters. The lowest was given outer waters, as were any close second and any likely form with one or two more bound waters, which may last only among outer ones. The lowest of those was then taken, by that method and the potential's vibrations, or by DFT's own where those were in doubt. It's used in every method. The model with no outer waters uses the form from which that cluster was begun, which needn't be its own lowest. Except under its clusters, a species is described below as it is with no outer waters.", "outer_waters": "The learned potential searched about 250 arrangements of the outer waters on that form, and B3LYP-D4 relaxed the whole of the likeliest cluster in which the solute keeps its protons and ligands. Its vibrations are from one-sided differences of DFT's forces, less the potential's estimate of their anharmonic error. A solute X has the chemical potential of X(H₂O)₁₂, less that of (H₂O)₁₂ at a twelfth of the liquid's concentration. One minimum so stands for the liquid's many arrangements. Bound waters may come off as it relaxes, which leaves more than 12 outer ones, and those further ones are subtracted at water's own chemical potential. The solute's conformation isn't searched again among the waters, so it may keep an inner hydrogen bond that they would really open. A free ligand, or an ion with only water's ligands, usually has the mean of two or three independent searches. Any CCSD(T) value with outer waters is ωB97M-V's, plus what CCSD(T) changes in the reaction without them, in which each proton is for this counted as H₃O⁺ less H₂O. There is none if a species has another form among the waters.", "free_energies": "All methods share the terms for nuclear motion: a rigid rotor with B3LYP-D4's unscaled harmonic vibrations, from differences of its forces, with Grimme's free-rotor entropy for modes under about 100 cm⁻¹. Small imaginary wavenumbers, which waters' nearly free turns often give, count as real. The terms include the spin's multiplicity and the symmetry number, which for a complex and its clusters is that of its donors on the nearest ideal polyhedron, halved if it's chiral and its ligand isn't. A linear complex has the whole molecule's, if that is larger. Other forms, conformers and orbital degeneracy aren't counted. Solutes are at 1 mol/L, and water is the pure liquid.", "energies": "Final energies are single points by PySCF, in the def2-TZVPD basis with density fitting, in SMD's continuum of water at 25 °C, with SMD18's radii for Br and I and at least 2 Å for each metal. Elements past Kr have def2's scalar-relativistic core potentials, and there is no other relativity, no spin–orbit coupling and no counterpoise correction. The second continuum is C-PCM, with 1.2 times the van der Waals radii (1.32 Å for H, and at least 2.4 Å for metals) and no surface tensions. The values in a vacuum are on the same structures. There most ions with two or more negative charges don't bind their last electrons, which only the basis holds in. ωB97M-V was repeated in def2-QZVPPD, as a check of the basis. Psi4 repeated ωB97M-V as a second code, with PCMSolver's IEF-PCM on the same spheres, in the median of five tilings. It began from PySCF's orbitals in a small basis, and took from PySCF SMD's surface tensions and any core potentials' integrals.", "water": "With outer waters, a water molecule's chemical potential is the step from (H₂O)₁₂ to (H₂O)₁₃, by the means of about 16 searches of each. Without them, it's that of one molecule in the continuum, at 55.34 mol/L.", "properties": "Charges, spins and Wiberg's bond orders are of ωB97M-V's orbitals in SMD, in intrinsic atomic orbitals that are built on the free atoms' Hartree–Fock orbitals. The frontier levels are that calculation's too, where the lowest empty one is often a diffuse state, and the dipole is about the centre of mass.", "tests": "Of 464 species that were searched again with twice the starts, 13 came out over 14 kJ/mol lower with outer waters, which is 2.5 powers of ten in a constant, and 13 as much higher. The largest fall was 25 kJ/mol. Of 925 searches of outer waters on ions that had several, 1 ended over 25 kJ/mol above their middle one, or the lower of two. Such a stray is left out, but wouldn't be noticed in a complex with a ligand, which nearly always has only one. In 189 reactions with no outer waters, ωB97M-V/def2-QZVPPD was 2.9 kJ/mol from the main method on average (4.2% of their free energies' mean size). In 189 reactions with no outer waters, ωB97M-V by Psi4 was 0.9 kJ/mol from the main method on average (1.3% of their free energies' mean size).", "runs": "The runs below include those on rival forms, whose warnings needn't apply to the forms that are used."}, "results": [{"model": "with 12 outer waters", "equation": "[Au(SO₄)(H₂O)]⁻ + SO₄²⁻ ⇌ [Au(SO₄)₂]³⁻ + H₂O", "known_error": "Against 553 binding constants that were measured, or follow from measured constants, ωB97M-V's values with 12 outer waters were 2.5 powers of ten off on average (50% of their mean size), with a mean error of +1.8. The other methods' average misses were: PBE0-D3(BJ) 3.3, r²SCAN-D4 2.9, CCSD(T) 2.5 (on 131). Between like-charged cases that differ only in the ion or the ligand, the 2741 changes were off by 67% of their measured mean size, and 92% of the 1754 of a power of ten or more had the right sign. Within one oxidation state, the 2708 changes were off by 67% of their measured mean size, and 92% of the 1736 of a power of ten or more had the right sign. The check of ωB97M-V, whose marks were 2 powers of ten, 50% and 85%, was missed. For the 270 with a ligand that we class, like this one, as binding by one donor, the mean error was +0.3, with a standard deviation of 1.9. For the 3 with this case's charges, the mean error was +1.6. For the 24 with this ligand, the mean error was +0.9, with a standard deviation of 1.7. Too few have this ion to give an error for those.", "scatter": "Independent searches of one solute's outer waters scatter by about 6 kJ/mol, which here is a standard deviation of about 1.5 in the value.", "log₁₀ K of binding": {"ωB97M-V": -3.5, "PBE0-D3(BJ)": -2.9, "r²SCAN-D4": -4.0}, "agreement": "The 3 methods agree in sign, and span 1.1, or 31% of ωB97M-V's value. They share the structures and the model of the water, whose errors aren't in that spread."}, {"model": "with no outer waters", "equation": "[Au(SO₄)(H₂O)]⁻ + SO₄²⁻ ⇌ [Au(SO₄)₂]³⁻ + H₂O", "known_error": "Against 553 binding constants that were measured, or follow from measured constants, ωB97M-V's values with no outer waters were 9.3 powers of ten off on average (185% of their mean size), with a mean error of +9.3. The other methods' average misses were: PBE0-D3(BJ) 10.0, r²SCAN-D4 10.1, LC-ωPBE-D3(BJ) 10.4, CCSD(T) 9.1 (on 188). Between like-charged cases that differ only in the ion or the ligand, the 2741 changes were off by 121% of their measured mean size, and 93% of the 1754 of a power of ten or more had the right sign. Within one oxidation state, the 2708 changes were off by 120% of their measured mean size, and 93% of the 1736 of a power of ten or more had the right sign. The check of ωB97M-V, whose marks were 2 powers of ten, 50% and 85%, was missed. For the 270 with a ligand that we class, like this one, as binding by one donor, the mean error was +6.9, with a standard deviation of 5.1. For the 3 with this case's charges, the mean error was +9.1. For the 24 with this ligand, the mean error was +8.6, with a standard deviation of 3.5. Too few have this ion to give an error for those.", "log₁₀ K of binding": {"ωB97M-V": 5.5, "PBE0-D3(BJ)": 6.0, "r²SCAN-D4": 6.9, "LC-ωPBE-D3(BJ)": 5.6}, "agreement": "The 4 methods agree in sign, and span 1.4, or 25% of ωB97M-V's value. They share the structures and the model of the water, whose errors aren't in that spread.", "in_another_continuum": {"ωB97M-V in C-PCM": 8.6}, "repeats": {"ωB97M-V": 5.45, "ωB97M-V/def2-QZVPPD": 5.5, "ωB97M-V by Psi4": 5.37}}], "free_energy's_parts_kJ_per_mol": {"ωB97M-V energy in a vacuum": 131.8, "ωB97M-V SMD solvation": -173.6, "B3LYP-D4 nuclear motion, with spin and symmetry": 10.7, "total with no outer waters": -31.1, "ωB97M-V change to the model with outer waters": 51.2, "total with 12 outer waters": 20.1}, "species": [{"species": "[Au(SO₄)(H₂O)]⁻", "spin": "singlet", "coordination_number": 2, "shape": "linear", "opposite_each_other": ["H₂O and sulfuryl O of SO₄"], "bonds_to_the_centre": [{"donor": "sulfuryl O of SO₄", "B3LYP-D4_lengths_Å": [2.022], "ωB97M-V_bond_orders": [0.4]}, {"donor": "H₂O", "B3LYP-D4_lengths_Å": [2.086], "ωB97M-V_bond_orders": [0.29]}], "ωB97M-V_charges_e": {"Au": 0.55, "SO₄": -1.73, "H₂O": 0.18}, "most_positive_proton": {"on": "O", "ωB97M-V_charge_e": 0.453, "B3LYP-D4_bond_length_Å": 0.974}, "ωB97M-V_levels_eV": {"highest filled": -9.464, "lowest empty": 0.613}, "ωB97M-V_dipole_D": 25.0, "ωB97M-V_SMD_solvation_energy_kJ_per_mol": -433.1, "B3LYP-D4_zero_point_energy_kJ_per_mol": 110.4, "symmetry_number": 1, "searched": {"relaxations by the learned potential": 220, "constitutions ranked by DFT": 10, "forms that DFT began to relax": 9}, "its_clusters_with_outer_waters": [{"hydrogen_bonds_given_to_the_outer_waters": 2, "hydrogen_bonds_taken_from_them": 9, "ωB97M-V_charge_on_them_e": -0.18, "B3LYP-D4_bonds_to_the_centre_Å": {"sulfuryl O of SO₄": [2.053], "H₂O": [2.057]}, "ωB97M-V_chemical_potential_less_that_with_no_outer_waters_kJ_per_mol": -31.3}]}, {"species": "SO₄²⁻", "spin": "singlet", "ωB97M-V_most_negative_donor's_charge_e": -1.14, "ωB97M-V_levels_eV": {"highest filled": -9.054, "lowest empty": 1.174}, "ωB97M-V_dipole_D": 0.01, "ωB97M-V_SMD_solvation_energy_kJ_per_mol": -984.4, "B3LYP-D4_zero_point_energy_kJ_per_mol": 39.5, "symmetry_number": 12, "searched": {"relaxations by the learned potential": 176, "constitutions ranked by DFT": 1, "forms that DFT began to relax": 1}, "its_clusters_with_outer_waters": [{"hydrogen_bonds_given_to_the_outer_waters": 0, "hydrogen_bonds_taken_from_them": 10, "ωB97M-V_charge_on_them_e": -0.57, "ωB97M-V_chemical_potential_less_that_with_no_outer_waters_kJ_per_mol": -30.4}, {"hydrogen_bonds_given_to_the_outer_waters": 0, "hydrogen_bonds_taken_from_them": 9, "ωB97M-V_charge_on_them_e": -0.55, "ωB97M-V_chemical_potential_less_that_with_no_outer_waters_kJ_per_mol": -24.2}, {"hydrogen_bonds_given_to_the_outer_waters": 0, "hydrogen_bonds_taken_from_them": 10, "ωB97M-V_charge_on_them_e": -0.57, "ωB97M-V_chemical_potential_less_that_with_no_outer_waters_kJ_per_mol": -30.1}]}, {"species": "[Au(SO₄)₂]³⁻", "spin": "singlet", "coordination_number": 2, "shape": "linear", "bonds_to_the_centre": [{"donor": "sulfuryl O of SO₄", "B3LYP-D4_lengths_Å": [2.039, 2.04], "ωB97M-V_bond_orders": [0.36, 0.36]}], "ωB97M-V_charges_e": {"Au": 0.51, "SO₄, on average": -1.75}, "ωB97M-V_levels_eV": {"highest filled": -9.097, "lowest empty": 0.947}, "ωB97M-V_dipole_D": 0.66, "ωB97M-V_SMD_solvation_energy_kJ_per_mol": -1560.3, "B3LYP-D4_zero_point_energy_kJ_per_mol": 87.1, "symmetry_number": 2, "searched": {"relaxations by the learned potential": 308, "constitutions ranked by DFT": 7, "forms that DFT began to relax": 9}, "B3LYP-D4_harmonic_wavenumbers_cm⁻¹": "7i 35 41 63 87 139 148 252 282 409 418 471 481 562 563 579 586 629 648 841 866 998 1004 1108 1109 1116 1117", "B3LYP-D4_atoms_Å": "Au 0.000 0.000 0.000; O -0.397 0.147 1.995; S -1.823 0.513 2.497; O -1.719 0.487 3.965; O -2.763 -0.503 1.993; O -2.158 1.856 1.992; O 0.388 -0.169 -1.995; S 1.839 -0.367 -2.518; O 2.379 -1.602 -1.924; O 2.634 0.810 -2.126; O 1.696 -0.474 -3.979", "its_clusters_with_outer_waters": [{"hydrogen_bonds_given_to_the_outer_waters": 0, "hydrogen_bonds_taken_from_them": 13, "ωB97M-V_charge_on_them_e": -0.64, "B3LYP-D4_bonds_to_the_centre_Å": {"sulfuryl O of SO₄": [2.041, 2.044]}, "ωB97M-V_chemical_potential_less_that_with_no_outer_waters_kJ_per_mol": -17.4}], "the_first_cluster's_B3LYP-D4_atoms_Å": "Au 0.000 0.000 0.000; O -1.255 0.378 1.569; S -0.761 0.717 2.985; O -0.928 -0.497 3.814; O -1.614 1.817 3.459; O 0.653 1.121 2.921; O 1.211 -0.305 -1.615; S 2.628 0.325 -1.599; O 3.418 -0.342 -0.554; O 2.491 1.766 -1.355; O 3.178 0.050 -2.941; O -4.000 -3.010 5.331; H -4.962 -2.990 5.218; H -3.745 -2.071 5.528; O -1.137 3.933 1.445; H -0.226 3.676 1.183; H -1.373 3.292 2.142; O 1.529 3.021 1.011; H 1.318 2.313 1.654; H 1.823 2.552 0.202; O -3.904 -0.655 1.492; H -3.055 -0.195 1.331; H -3.603 -1.469 1.961; O 0.721 -2.518 -3.290; H 0.793 -1.792 -2.636; H 1.660 -2.763 -3.437; O -3.120 -0.446 5.654; H -2.281 -0.492 5.151; H -3.698 0.077 5.050; O -4.353 1.085 3.654; H -3.470 1.503 3.576; H -4.356 0.448 2.902; O 1.310 -0.255 -5.065; H 0.925 -1.063 -4.673; H 1.983 -0.007 -4.399; O -2.626 -2.672 2.915; H -3.139 -2.888 3.726; H -1.998 -1.982 3.208; O 3.550 -2.652 -3.557; H 3.518 -1.689 -3.360; H 3.828 -2.705 -4.484; O 1.030 -2.540 3.039; H 0.340 -1.922 3.347; H 1.723 -1.945 2.675; O 2.807 -0.542 2.169; H 2.091 0.093 2.376; H 2.963 -0.450 1.204"}], "run_times": ["a search by a learned potential (OrbMol-v2, with a cheap continuum), with single points and forces by B3LYP-D4 in C-PCM water in PySCF, 2 runs (12 to 17 atoms): 100 to 170 s each on 16 vCPUs (AMD EPYC, Intel Xeon).", "relaxation of the likeliest forms by B3LYP-D4 in C-PCM water, in PySCF, 2 runs (12 to 14 atoms): 500 to 1,258 s each on 8 vCPUs (AMD EPYC).", "a search by a learned potential (OrbMol-v2, with a cheap continuum), with single points by B3LYP-D4 in C-PCM water in PySCF, 2 runs (3 to 5 atoms): 18 to 42 s each on 8 vCPUs (AMD EPYC).", "relaxation of the likeliest forms by B3LYP-D4 in C-PCM water, in PySCF, 2 runs (3 to 5 atoms): 17 to 28 s each on 4 vCPUs (AMD EPYC).", "vibrations by B3LYP-D4 in C-PCM water, in PySCF, 3 runs (3 to 9 atoms): 5 to 254 s each on 4 vCPUs (AMD EPYC).", "def2-TZVPD single points in PySCF, in four functionals in SMD water, and in ωB97M-V also in C-PCM and a vacuum, 8 runs (3 to 11 atoms): 11 to 501 s each on 4 vCPUs (AMD EPYC, Intel Xeon).", "a search for forms with more bound waters by a learned potential (OrbMol-v2, with a cheap continuum), with single points by B3LYP-D4 in C-PCM water in PySCF, 2 runs (12 to 14 atoms): 23 to 41 s each on 8 vCPUs (AMD EPYC, Intel Xeon).", "a search of outer waters by a learned potential (OrbMol-v2, with a cheap continuum), 5 runs (41 to 47 atoms): 557 to 839 s each on 32 vCPUs (AMD EPYC).", "relaxation with outer waters by B3LYP-D4 in C-PCM water, in PySCF, 5 runs (41 to 47 atoms): 546 to 1,941 s each on 16 vCPUs (AMD EPYC, Intel Xeon).", "vibrations with outer waters by B3LYP-D4 in C-PCM water, in PySCF, 7 runs (41 to 47 atoms): 1,119 to 3,107 s each on 32 vCPUs (AMD EPYC).", "def2-TZVPD single points in PySCF, in three functionals in SMD water, 4 runs (41 to 45 atoms): 486 to 1,082 s each on 16 vCPUs (AMD EPYC).", "vibrations by B3LYP-D4 in C-PCM water, in PySCF (11 atoms): 154 s on 16 vCPUs (AMD EPYC).", "def2-TZVPD single points in PySCF, in three functionals in SMD water (47 atoms): 591 s on 32 vCPUs (AMD EPYC).", "ωB97M-V/def2-QZVPPD single point in SMD water, in PySCF, 3 runs (3 to 9 atoms): 8 to 113 s each on 4 vCPUs (AMD EPYC).", "ωB97M-V/def2-QZVPPD single point in SMD water, in PySCF (11 atoms): 180 s on 8 vCPUs (Intel Xeon)."]}